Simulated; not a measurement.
{"formula": "CaFe4(PO4)4", "space_group": "P-1", "property": "orbital make-up of the electronic states", "method": {"name": "r²SCAN+U (U = 2.5 eV on Fe), with Löwdin's projections of the states", "program": "our DFT code", "known_error": "In our tests on eleven compounds of Cr to Ni, VASP's U, which acts on other orbitals than our DFT code's, gave the d states 1 to 9 points more of the valence edge, in one made the lowest empty state another band's, and moved the d states' centre up by up to 0.4 eV and the anion's p down by up to 0.6 in the five where those were compared, while another choice of orbitals often changes a share by 10 to 60% of itself."}, "notes": ["Our DFT code projects the states on free atoms' orbitals, made orthogonal by Löwdin's method, and our own script averages over energy, so counts and shares are approximate.", "A shell's centre is the mean energy of the middle 80% of its filled states, over all its element's atoms, and its marks are the means around their 10% and 90% points. Its count includes its share of the bonds, so a formally empty shell has one too.", "What a shell has below the lowest energy that is counted, as in the 2s bands of N, O and F, is left out, so its count can be short.", "Energies are from the valence-band top, and states are counted down to −12 eV. A shell may have gaps between its marks, so its centre is a mean and needn't be a level. Weight in a distant band can pull a mark far out, and the centre too.", "The U lowers the filled states of the shell that it acts on and raises the empty ones, so these figures depend on its size.", "The shares of the highest filled and the lowest empty state are means over any states that are degenerate with them. Those within 0.3 eV can differ, since a flatter band nearby can outweigh that state.", "The rest of the states lies in shells that aren't named, such as most elements' outer s, or in no orbital, as between the atoms. Most metals' empty p shells aren't projected on, so their neighbours' counts and shares take in part of that weight.", "The empty d shell of Ca is projected on for the shares, and not for the counts.", "The d shell of Ca is wide enough to take in part of the neighbours' states, so its weight in the filled states can be too high.", "The remaining notes are on the crystal's structure and ground state.", "In our tests on oxides, the gap in r²SCAN with a U missed measured ones by 0.5 eV on average, and was about as often too wide as too narrow.", "r²SCAN+U can choose the wrong magnetic order, or give one to a crystal that really has none."], "caution": "The crystal's structure or ground state is in some doubt; see the notes after the results.", "values": {"filled_shells": {"Fe 3d": {"electrons_per_atom": 5.9, "centre_eV": -5.16, "lower_mark_eV": -8.7, "upper_mark_eV": -1.2}, "P 3p": {"electrons_per_atom": 1.0, "centre_eV": -6.72, "lower_mark_eV": -8.4, "upper_mark_eV": -4.0}, "O 2p": {"electrons_per_atom": 5.1, "centre_eV": -4.5, "lower_mark_eV": -8.2, "upper_mark_eV": -2.1}}, "shares_within_0.3_eV_of_the_valence_band_top_percent": {"Fe 3d": 91, "O 2p": 8, "the rest": 1}, "shares_within_0.3_eV_of_the_conduction_band_bottom_percent": {"Fe 3d": 88, "O 2p": 10, "P 3p": 1, "the rest": 2}, "shares_of_the_highest_filled_state_percent": {"Fe 3d": 90, "O 2p": 9, "the rest": 1}, "shares_of_the_lowest_empty_state_percent": {"Fe 3d": 89, "O 2p": 8, "P 3p": 1, "the rest": 2}}, "structure": {"cell": {"a": 5.398, "b": 7.743, "c": 8.493, "alpha": 81.75, "beta": 88.9, "gamma": 74.87}, "sites": [["Ca", "1a", 0, 0, 0], ["Fe", "2i", 0.1346, 0.2783, 0.4708], ["Fe", "2i", 0.4293, 0.3232, 0.9602], ["P", "2i", 0.1369, 0.6473, 0.201], ["P", "2i", 0.295, 0.8596, 0.6846], ["O", "2i", 0.0643, 0.5711, 0.3702], ["O", "2i", 0.0835, 0.757, 0.6845], ["O", "2i", 0.1101, 0.275, 0.9029], ["O", "2i", 0.1873, 0.0559, 0.6081], ["O", "2i", 0.2677, 0.8012, 0.198], ["O", "2i", 0.3292, 0.5018, 0.1247], ["O", "2i", 0.3574, 0.8613, 0.8602], ["O", "2i", 0.4753, 0.2392, 0.4044]], "relaxed_in": "r²SCAN+U (U = 2.5 eV on Fe)", "starting_structure": "a calculated one from the Materials Project"}, "ground_state": {"method": "r²SCAN+U", "program": "our DFT code", "energy_above_hull_meV_per_atom": 71, "magnetic_order": "antiferromagnetic"}, "notes_on_the_results": {"notes": ["The remaining notes are on the crystal's structure and ground state.", "The crystal's relaxation began in space group P1 with 25 atoms in the primitive cell, and ended within 0.03 Å of the higher symmetry of space group P-1.", "The electrons with a U may settle in several states, and this is the lowest that a search found in this cell."]}, "run_times": {"this_property": ["Our DFT code, r²SCAN+U single point with density of states, 2 runs (50 atoms, 60 k-points, 352-point k-mesh for the density of states, spin-polarised): 16 to 22 min each on 16 vCPUs (Intel Xeon).", "Of these, the runs added for the analysis of the shells (methods run: r²SCAN+U) used 5.8 vCPU-hours.", "Of these, the runs added for the analysis of the band edges (methods run: r²SCAN+U) used 4.1 vCPU-hours.", "A calculation may also rest on runs that weren't added for it."]}}